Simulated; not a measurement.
{"formula": "Rb2AsF5", "space_group": "Cmcm", "property": "effective masses", "method": {"name": "r²SCAN without spin–orbit coupling or phonons, as the bare bands' conductivity masses, averaged over each edge's carriers at 300 K", "program": "The DFT code and BoltzTraP2 26.3.1", "known_error": "We have no test on bands as narrow as its holes', whose masses depend strongly on the functional, and whose real carriers often hop as small polarons, while in our tests the electrons' masses of 12 semiconductors were 8% off HSE06's."}, "notes": ["A carrier's mass is the harmonic mean over directions.", "The distance to the next band is the least at one k-point, among the states within 0.1 eV of the edge.", "Coordinates of k are in the reciprocal axes of the conventional cell.", "The remaining notes are on the crystal's structure and ground state.", "The gap of a halide in r²SCAN is typically 25 to 35% too narrow, by our tests."], "values": {"electron_mass_mₑ": 1.5, "electron_masses_by_direction_mₑ": {"along a": 1.0, "along b": 1.8, "along c": 2.5}, "electron_density_of_states_mass_mₑ": 2.4, "effective_density_of_conduction_states_at_300_K_per_cm3": 9.5e+19, "conduction_bottom_at": "near k = (0, 1, 0.27)", "distance_to_the_next_conduction_band_eV": 0.02, "hole_mass_mₑ": 19, "hole_masses_by_direction_mₑ": {"along a": 10, "along c": 29, "along b": 42}, "hole_density_of_states_mass_mₑ": 23, "effective_density_of_valence_states_at_300_K_per_cm3": 2.8e+21, "valence_top_at": "near k = (0.34, 0, 0)", "distance_to_the_next_valence_band_eV": 0.0}, "structure": {"cell": {"a": 6.168, "b": 13.564, "c": 6.722}, "sites": [["Rb", "4c", 0, 0.0479, 0.25], ["Rb", "4c", 0, 0.7387, 0.25], ["As", "4c", 0, 0.4024, 0.25], ["F", "4c", 0, 0.2705, 0.25], ["F", "16h", 0.2273, 0.3839, 0.0477]], "relaxed_in": "r²SCAN", "starting_structure": "a calculated one, made by putting other elements into a structure from the Materials Project or the Crystallography Open Database and relaxing it with the learned potential PET-OMat"}, "ground_state": {"method": "r²SCAN", "program": "dft", "energy_above_hull_meV_per_atom": 0, "magnetic_order": "none"}, "run_times": {"this_property": ["r²SCAN single point with band energies, 2 runs (16 atoms, 36 k-points): 12 s (bands at 1 k-point) and 24 s (bands at 42 k-points) on 4 vCPUs (Intel Xeon).", "r²SCAN single point with band energies, 5 runs (16 atoms, 36 k-points): from 8 s (bands at 52 k-points) to 23 s (bands at 320 k-points) on 16 vCPUs (Intel Xeon), summing to 89 s.", "BoltzTraP2, band interpolation and Boltzmann transport (16 atoms, 4 bands, 559 irreducible k-points): 14 s on 4 vCPUs (AMD EPYC).", "Together these used 27 vCPU-minutes."]}}